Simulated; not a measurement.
{"formula": "C8H4O4Zn", "space_group": "P2_1/c", "property": "refractive index and optical absorption", "method": {"name": "r²SCAN+rVV10 by independent particles, moved to HSE06's gap, without excitons, local fields, phonons or spin–orbit coupling", "program": "dft", "known_error": "In our tests on 54 crystals with direct gaps over 1.2 eV, it missed the refractive index measured below the gap by 3% on average, while Abbe numbers were about a quarter too high, and absorption near the edge was often only half the measured."}, "notes": ["Local fields would lower the index and the absorption most for light polarised perpendicular to its layers. In our tests on four layered semiconductors, that index less the one within the layers was 0.2 to 0.6 too high, so a large birefringence may be half the real one, and a small one many times too small or of the wrong sign.", "Coordinates of k are in the reciprocal axes of the conventional cell.", "The remaining notes are on the crystal's structure and ground state.", "The gap in r²SCAN+rVV10 is typically 20 to 30% too narrow, by our tests."], "values": {"refractive_index_at_long_wavelengths": 1.78, "electronic_permittivity": 3.16, "refractive_index_at_589_nm": 1.82, "refractive_index_at_589_nm_by_polarisation": {"at 54° from c": 1.72, "along b": 1.8, "at 34° from a": 1.93}, "birefringence_at_long_wavelengths": 0.194, "birefringence_at_589_nm": 0.211, "abbe_number": 25, "onset_of_direct_absorption_at_1_per_μm_eV": 4.76, "onset_above_band_gap_eV": 0.0, "onset_of_direct_absorption_at_10_per_μm_eV": 4.98, "direct_absorption_at_589_nm_per_μm": 0, "efficiency_of_an_ideal_solar_cell_0.5_μm_thick_by_direct_absorption_percent": 0.0}, "structure": {"cell": {"a": 10.424, "b": 5.226, "c": 13.72, "beta": 109.76}, "sites": [["Zn", "4e", 0.0561, 0.0395, 0.3767], ["H", "4e", 0.307, 0.5536, 0.4637], ["H", "4e", 0.3636, -0.0206, 0.7622], ["H", "4e", 0.4868, 0.217, 0.508], ["H", "4e", 0.5151, 0.5667, 0.1585], ["C", "4e", 0.1346, 0.6684, 0.5605], ["C", "4e", 0.1694, 0.1781, 0.2425], ["C", "4e", 0.2375, 0.0408, 0.0887], ["C", "4e", 0.2527, 0.203, 0.1732], ["C", "4e", 0.3218, 0.0728, 0.0293], ["C", "4e", 0.3522, 0.1065, 0.6972], ["C", "4e", 0.4213, 0.2393, 0.5541], ["C", "4e", 0.4367, 0.0793, 0.6383], ["O", "4e", 0.045, 0.6661, 0.6041], ["O", "4e", 0.066, 0.1821, 0.7291], ["O", "4e", 0.1456, 0.6659, 0.9978], ["O", "4e", 0.2098, 0.4695, 0.8196]], "relaxed_in": "r²SCAN+rVV10", "starting_structure": "a measured one from the Crystallography Open Database"}, "ground_state": {"method": "r²SCAN+rVV10", "program": "dft", "energy_above_hull_meV_per_atom": 192, "magnetic_order": "none"}, "notes_on_the_results": {"notes": ["Every transition is moved up by 0.91 eV, which makes the least direct gap 4.76 eV, as in HSE06. That is also its band gap.", "The transition across r²SCAN+rVV10's least direct gap, at the zone-boundary point k = (0.5, 0, 0), is weak: its Kane energy 2|p|²/m is 0.26 eV, as a mean over polarisations. The first transition at that point whose mean Kane energy is 1 eV or more lies 0.39 eV higher.", "Some polarisation reaches 1 per μm at 4.76 eV, and at 4.98 eV all of them do, a spread of 0.22 eV. The first polarisation lies perpendicular to the ab plane and the last perpendicular to the bc plane, 72° apart.", "Up to 12 eV, the mean ε₂, smoothed by 0.1 eV, has peaks of 5.5 at 5.2 eV, 4.7 at 6.2 eV, 2.5 at 7.8 eV and 2.1 at 11.2 eV.", "The onsets share the error of HSE06's gap. In our tests on crystals other than halides to which it gave 4 to 6 eV, HSE06 missed 14 measured band gaps by 0.4 eV on average, nearly always too narrow, and 28 edges of absorption by as much, either way."]}, "run_times": {"this_property": ["HSE06 single point with band energies (68 atoms, 12 k-points, bands at 7 k-points): 36 s on 32 vCPUs (AMD EPYC).", "r²SCAN+rVV10 single point with independent-particle optics (68 atoms, 30 k-points, 312 bands, k·p interpolation between the k-points): 70 s on 16 vCPUs (AMD EPYC).", "r²SCAN+rVV10 single point with independent-particle optics (68 atoms, 30 k-points, 1 k-point for the optics, 104 empty bands): 46 s on 16 vCPUs (AMD EPYC).", "Together these used 50 vCPU-minutes."]}}